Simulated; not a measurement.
{"formula": "MgSn2O3", "space_group": "Pnma", "property": "point defect", "of": {"defect": "Mg on Sn's site", "site": ["Sn", "4c", 0.2677, 0.25, 0.5037]}, "method": {"name": "r²SCAN supercell at one k-point, searched from several starting structures in PBEsol, relaxed in VASP, given its energies by single points in our DFT code, corrected for its size, and set against HSE06's band edges", "program": "VASP 6.6.1 for the supercells' structures, with our DFT code for their energies, our DFT code for the band edges and the permittivity, and pydefect 0.10.1 for the correction", "known_error": "This sort of defect wasn't checked systematically, but donors' levels deeper than 0.1 eV were 0.4 eV from measured ones on average, and anion vacancies' 0.6 eV; formation energies were 0.5 eV off for Schottky and Frenkel pairs, nearly all in halides, and a like calculation of neutral oxygen vacancies was 0.8 eV off. All those tests but the oxygen vacancies' had VASP's energies for the supercells, and not our DFT code's. The cells weren't relaxed again in our DFT code, which would usually change the energies only slightly. A capture's relaxation and emission peak are more sensitive to that."}, "notes": ["An electron that might trap itself beside it wasn't sought. This Mg has its usual valence at a charge of 0, so at −2 the last electrons may be trapped on the host's atoms beside it. Only the nearest neighbours are listed, so longer bonds may be left out.", "The remaining notes are on the crystal's structure and ground state.", "The gap in r²SCAN is typically 20 to 30% too narrow, by our tests."], "caution": "Some of these results are doubtful; see the notes after them.", "structure": {"cell": {"a": 6.298, "b": 3.62, "c": 16.485}, "sites": [["Mg", "4c", 0.2205, 0.25, 0.1681], ["Sn", "4c", 0.2677, 0.25, 0.5037], ["Sn", "4c", 0.3571, 0.25, 0.8326], ["O", "4c", 0.0409, 0.25, 0.2675], ["O", "4c", 0.088, 0.25, 0.0513], ["O", "4c", 0.1771, 0.25, 0.6346]], "relaxed_in": "r²SCAN", "starting_structure": "a calculated one from the Open Quantum Materials Database"}, "values": {"host_band_gap_eV": 1.62, "stable_charges": [0, -2], "further_charges_may_be_stable": true, "transition_levels": [{"charges": "0/-2", "above_valence_band_eV": 1.35, "below_conduction_band_eV": 0.28}], "formation_energy_with_fermi_level_at_valence_band_top_eV": {"0": 1.11, "-1": 2.49, "-2": 3.81}, "formation_energy_with_fermi_level_in_mid_gap_eV": 1.11, "growth_for_these_energies": {"favours_the_defect": "most", "chemical_potentials_from_elements_at_0_K_eV": {"Mg": -3.18, "Sn": 0.0}, "in_equilibrium_with": ["the phases into which the crystal would decompose, in its place", "elemental Sn", "solid SnO₂ from the Materials Project", "solid Mg₂SnO₄ from Alexandria"]}, "capture_of_a_carrier": {"charge_before": -2, "captures": "hole", "zero_phonon_line_eV": 1.31, "relaxation_energy_eV": 0.7, "mean_phonon_energy_meV": 28, "huang_rhys_factor": 25.4, "classical_barrier_to_nonradiative_capture_eV": 0.13, "emission_peak_if_radiative_eV": 0.61, "emission_width_at_300_K_eV": 0.47}}, "ground_state": {"method": "r²SCAN", "program": "our DFT code", "energy_above_hull_meV_per_atom": 101, "magnetic_order": "none"}, "notes_on_the_results": {"notes": ["Charges from +2 to −2 were calculated, in a supercell of 96 atoms whose images lie 9.6 Å apart. There, at one mean-value k-point, away from Γ, VASP relaxed 17 defect structures with PBEsol, and then, with r²SCAN, the best at each charge that the defect held. A relaxation stops, often at its first step in the second functional, once it is predicted to gain under 4 meV more in the first or 8 meV in the second, and that gain is counted. One that runs out of steps may have up to 50 meV left. The size correction (after Kumagai and Oba) uses a static permittivity of 12 to 20 by axis. Of two sites it is on the one that is lowest at a charge of 0, by 0.15 eV in PBEsol. Its other charges were started only there, and on another site its levels may differ.", "Aligned by the mean electrostatic potential, HSE06's valence-band top lies 0.23 eV below r²SCAN's, and its conduction-band bottom 0.12 eV above r²SCAN's, whose gap is 1.27 eV with the supercell's settings. These values leave out spin–orbit coupling, which hardly changes the ground state's gap. Unless it is said below, a deep level stays put while those edges move, so its depth changes by that edge's shift.", "The formation energies and levels are from single points in our DFT code with r²SCAN, at the same k-point, on the structures that VASP relaxed: the perfect cell's and the defect's at charges of +2, 0, −1 and −2. The elements' energies are our DFT code's too, as the chemical potentials are. The structures, the spins, the orbitals that decide which states count and the relaxation that follows a capture are VASP's. So are r²SCAN's own gap and band edges above.", "The level (0/−2) takes more than one electron at once, but there the charge −1 lies 0.03 eV higher, so near that a negative U isn't shown.", "At a charge of 0, it has 4 O at 1.98 to 2.01 Å, where Sn had 4 O at 2.17 to 2.23 Å, and lies 0.7 Å off the site. At a charge of −2, it has 4 O at 2.03 to 2.07 Å, where Sn had 4 O at 2.17 to 2.23 Å, and lies 0.4 Å off the site.", "These energies put the crystal 101 meV per atom above its competing phases of other formulas, so it is taken as level with them, which narrows the chemical potentials' range or fixes them.", "At a charge of −2 the defect can capture a hole from the valence-band top, which frees 1.31 eV. The atoms then move, by 5.5 amu^½ Å in mass-weighted distance, and give 0.70 eV to phonons, so the emission peaks at 0.61 eV. Of that relaxation, 0.11 eV is the correction for the cell's size, mostly for the ions' polarisation beyond it. The motion and its forces are only those within the cell. By the forces that set off that motion, the phonons' mean energy is 28 meV, and so the Huang–Rhys factor is 25. That makes the band 0.33 eV wide at half its height in the cold, and 0.47 eV at 300 K. The two states' parabolas cross 0.13 eV up, which is the classical barrier to capture without light. Any error in HSE06's gap passes into these energies. This capture is at the level (−1/−2), 1.31 eV above the valence-band top and 0.31 eV below the conduction-band bottom. That isn't among the levels above, since the state at a charge of −1 misses being stable by 0.03 eV where it comes nearest. In that state, with one unpaired electron and 49% of the atoms' spin on two Sn and two O, it has 4 O at 2.03 to 2.06 Å, where Sn had 4 O at 2.17 to 2.23 Å, and lies 0.5 Å off the site. Stiff modes rule the phonons' mean energy, so the Huang–Rhys factor is a lower bound. In our tests in GaN, this method's emission peaks were 0.15 to 0.9 eV too low.", "That near the conduction-band bottom, and at so high a charge, (0/−2) may not lie in the gap at all, given the error of the correction for the cell's size.", "With the Fermi level at the valence-band top, the formation energy is 5.46 eV at a charge of +2. By these runs that charge is never stable, and in a larger cell the defect may not keep it.", "O₂ is taken as no richer than at 1000 K and 1 bar, and all else is at 0 K. No growth is in equilibrium with so unstable a crystal. Its own atoms' chemical potentials are on average 0.10 eV higher than those that are used, and one element's may be many times that, which would shift the formation energies, but not the levels."]}, "run_times": {"this_property": ["Our DFT code, r²SCAN single point (24 atoms, 30 k-points): 14 s on 4 vCPUs (AMD EPYC).", "Our DFT code, HSE06 single point with band energies (24 atoms, 64 k-points, bands at 1 k-point): 2.7 min on 32 vCPUs (AMD EPYC).", "Our DFT code, r²SCAN single point with band energies (24 atoms, 64 k-points, bands at 4 k-points): 30 s on 4 vCPUs (AMD EPYC).", "Our DFT code, r²SCAN DFPT Γ-point phonons, permittivity and Born charges with their ground state (24 atoms, 48 k-points, 231-point k-mesh for the density and further k-points of its own for the field's response): 4.8 min on 16 vCPUs (AMD EPYC).", "pydefect, finite-size charge corrections, 18 runs: 2 to 3 s each on 4 vCPUs (Intel Xeon), summing to 44 s.", "Our DFT code, r²SCAN single point, 5 runs (96 atoms, 1 k-point): from 41 s to 89 s (spin-polarised, charged cell) on 4 vCPUs (Intel Xeon), summing to 4.7 min.", "Its runs, timed or not, include those on the perfect crystal, and any on an element, but not those behind its hull of competing phases."]}}